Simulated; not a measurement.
{"series": "The open step along [11-2] between (111) terraces, on the (132) faces of fcc crystals", "what_changes": "the crystal", "about": "These values are gathered from the members' own records, and the series may have further members that aren't given here. A pair of members is compared in the methods that have both. The methods disagree on it if two put it in opposite orders, each by more than any stated margin, and it's otherwise too close to tell if one is within that margin. Signs are counted likewise. A percentage is null where the mean size is within the margin. Agreement between methods doesn't show that they're right.", "quantities": [{"quantity": "the step's energy, in meV/Å", "methods_and_checks": [{"for": ["Al"], "about": "Single points in VASP on PBEsol's structures, each stretched to the method's own bulk lattice, at 0 K and with no reconstruction. The slabs are about 24 Å thick, with 0.6 eV of smearing. The k-mesh is about 1.4 times as dense each way as our usual one. The method missed our check against 13 measured step energies: r²SCAN+rVV10 was within 20% on Cu, Ag, Pt and Pb, but far off on TiN(111) and Nb(110). Its dipoles were 28% and 76% under two measured ones."}, {"for": ["Cu", "Ir", "Ni", "Pt", "Rh"], "about": "Single points in VASP on PBEsol's structures, each stretched to the method's own bulk lattice, at 0 K and with no reconstruction. The slabs are about 18 Å thick, with 0.3 eV of smearing. The method missed our check against 13 measured step energies: r²SCAN+rVV10 was within 20% on Cu, Ag, Pt and Pb, but far off on TiN(111) and Nb(110). Its dipoles were 28% and 76% under two measured ones."}, {"for": ["fcc Co"], "about": "Single points in VASP on PBEsol's structures, each stretched to the method's own bulk lattice, at 0 K and with no reconstruction. The slabs are about 18 Å thick, with 0.3 eV of smearing. The method missed our check against 13 measured step energies: r²SCAN+rVV10 was within 20% on Cu, Ag, Pt and Pb, but far off on TiN(111) and Nb(110). Its dipoles were 28% and 76% under two measured ones. For cobalt, r²SCAN+rVV10 may be unreliable. Unlike PBEsol, RPBE and the LDA, it puts the fcc crystal below the hcp one in our runs, and its energies of steps on fcc Co(100) are 53 to 71% above PBEsol's."}], "members": [{"member": "Al", "r²SCAN+rVV10": 101.2, "PBEsol": 94.7, "RPBE": 76.6, "LDA": 92.5}, {"member": "Cu", "r²SCAN+rVV10": 149.2, "PBEsol": 144.6, "RPBE": 105.6, "LDA": 155.5}, {"member": "Ir", "r²SCAN+rVV10": 311.2, "PBEsol": 315.6, "RPBE": 255.9, "LDA": 326.0}, {"member": "Ni", "r²SCAN+rVV10": 212.2, "PBEsol": 206.3, "RPBE": 162.1, "LDA": 221.0}, {"member": "Pt", "r²SCAN+rVV10": 180.3, "PBEsol": 186.9, "RPBE": 134.2, "LDA": 198.6}, {"member": "Rh", "note": "In r²SCAN+rVV10, spin lowers the thinner slab by 32 meV for each period of step, so that method's values, which are without spin, aren't of its lowest state. The other methods weren't tried with spin.", "r²SCAN+rVV10": 236.4, "PBEsol": 242.6, "RPBE": 187.7, "LDA": 257.6}, {"member": "fcc Co", "r²SCAN+rVV10": 190.0, "PBEsol": 224.2, "RPBE": 175.4, "LDA": 242.6}], "agreement": {"margin": 3.0, "all methods": {"on_each_member's_sign": {"agree": 7, "disagree": 0}, "on_each_pair's_order": {"agree": 20, "disagree": 1}}, "PBEsol against r²SCAN+rVV10": {"on_each_member's_sign": {"agree": 7, "disagree": 0}, "on_each_pair's_order": {"agree": 20, "disagree": 1}, "mean_difference": 4.91, "mean_absolute_difference_as_percent_of_the_mean_size": 5.0, "mean_absolute_difference_in_changes_between_members_as_percent_of_their_mean_size": 18.9}, "RPBE against r²SCAN+rVV10": {"on_each_member's_sign": {"agree": 7, "disagree": 0}, "on_each_pair's_order": {"agree": 20, "disagree": 1}, "mean_difference": -40.4, "mean_absolute_difference_as_percent_of_the_mean_size": 20.5, "mean_absolute_difference_in_changes_between_members_as_percent_of_their_mean_size": 21.3}, "LDA against r²SCAN+rVV10": {"on_each_member's_sign": {"agree": 7, "disagree": 0}, "on_each_pair's_order": {"agree": 20, "disagree": 1}, "mean_difference": 16.2, "mean_absolute_difference_as_percent_of_the_mean_size": 9.5, "mean_absolute_difference_in_changes_between_members_as_percent_of_their_mean_size": 26.7}}}, {"quantity": "the step's dipole, in debye for each period", "methods_and_checks": [{"for": ["Al"], "about": "Single points in VASP on PBEsol's structures, each stretched to the method's own bulk lattice, at 0 K and with no reconstruction. The slabs are about 24 Å thick, with 0.6 eV of smearing. The k-mesh is about 1.4 times as dense each way as our usual one. The method missed our check against 13 measured step energies: r²SCAN+rVV10 was within 20% on Cu, Ag, Pt and Pb, but far off on TiN(111) and Nb(110). Its dipoles were 28% and 76% under two measured ones."}, {"for": ["Cu", "Ir", "Ni", "Pt", "Rh"], "about": "Single points in VASP on PBEsol's structures, each stretched to the method's own bulk lattice, at 0 K and with no reconstruction. The slabs are about 18 Å thick, with 0.3 eV of smearing. The method missed our check against 13 measured step energies: r²SCAN+rVV10 was within 20% on Cu, Ag, Pt and Pb, but far off on TiN(111) and Nb(110). Its dipoles were 28% and 76% under two measured ones."}, {"for": ["fcc Co"], "about": "Single points in VASP on PBEsol's structures, each stretched to the method's own bulk lattice, at 0 K and with no reconstruction. The slabs are about 18 Å thick, with 0.3 eV of smearing. The method missed our check against 13 measured step energies: r²SCAN+rVV10 was within 20% on Cu, Ag, Pt and Pb, but far off on TiN(111) and Nb(110). Its dipoles were 28% and 76% under two measured ones. For cobalt, r²SCAN+rVV10 may be unreliable. Unlike PBEsol, RPBE and the LDA, it puts the fcc crystal below the hcp one in our runs, and its energies of steps on fcc Co(100) are 53 to 71% above PBEsol's."}], "members": [{"member": "Al"}, {"member": "Cu", "r²SCAN+rVV10": 0.268, "PBEsol": 0.255, "RPBE": 0.233, "LDA": 0.244}, {"member": "Ir", "r²SCAN+rVV10": 0.344, "PBEsol": 0.336, "RPBE": 0.325, "LDA": 0.324}, {"member": "Ni", "r²SCAN+rVV10": 0.283, "PBEsol": 0.295, "RPBE": 0.273}, {"member": "Pt", "r²SCAN+rVV10": 0.259, "PBEsol": 0.247, "RPBE": 0.235, "LDA": 0.239}, {"member": "Rh", "note": "In r²SCAN+rVV10, spin lowers the thinner slab by 32 meV for each period of step, so that method's values, which are without spin, aren't of its lowest state. The other methods weren't tried with spin.", "r²SCAN+rVV10": 0.338, "PBEsol": 0.339, "RPBE": 0.32, "LDA": 0.329}, {"member": "fcc Co", "r²SCAN+rVV10": 0.369}]}]}